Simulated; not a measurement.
{"formula": "HfSiO4", "space_group": "I4_1/amd", "property": "point defect", "of": {"defect": "interstitial Mg"}, "method": {"name": "HSE06 supercell at one k-point, with the atoms relaxed from where r²SCAN left them after a search in PBEsol, and corrected for its size, with r²SCAN's changes of energy in a larger supercell of 252 atoms", "program": "VASP 6.6.1, with our DFT code for the band gap and the permittivities, and pydefect 0.10.1 for the correction", "known_error": "This sort of defect wasn't checked systematically, but donors' levels deeper than 0.1 eV were 0.3 eV from measured ones on average, and anion vacancies' 0.5 eV; those tests had no larger supercell and no relaxation in the hybrid. This method failed a later check on impurities of many sorts, though it would have passed without the cases in Ge. It missed 11 of 52 measured levels, and we allowed at most a fifth. With each missed one put at a band edge, it was off by 17% of the gap on average, and a guess of mid-gap by 24%. That leaves out 54 more, which it hadn't settled or hadn't been run for. Of the 33 in hosts other than Ge it missed 2, and was off by 9%, against that guess's 24%."}, "notes": ["Only its likeliest places were calculated, so a lower one may have been missed.", "The remaining notes are on the crystal's structure and ground state.", "The gap in r²SCAN is typically 20 to 30% too narrow, by our tests."], "caution": "Some of these results are doubtful; see the notes after them.", "structure": {"origin_choice": 2, "cell": {"a": 6.582, "c": 5.971}, "sites": [["Hf", "4a", 0, 0.75, 0.125], ["Si", "4b", 0, 0.25, 0.375], ["O", "16h", 0, 0.0654, 0.1949]], "relaxed_in": "r²SCAN", "starting_structure": "a measured one from the Crystallography Open Database"}, "values": {"stable_charges": null, "transition_levels": null}, "ground_state": {"method": "r²SCAN", "program": "our DFT code", "energy_above_hull_meV_per_atom": 0, "magnetic_order": "none"}, "notes_on_the_results": {"notes": ["Charges from +2 to −4 were calculated, in a supercell of 96 atoms whose images lie 11.1 Å apart. There, at one mean-value k-point, away from Γ, VASP relaxed 31 defect structures with PBEsol, and then, with r²SCAN, the best at each charge that the defect held. A relaxation stops, often at its first step in the second functional, once it is predicted to gain under 4 meV more in the first or 8 meV in the second, and that gain is counted. One that runs out of steps may have up to 50 meV left. The size correction (after Kumagai and Oba) uses a static permittivity of 11.6.", "VASP then relaxed the perfect cell and seven of the defect's structures in HSE06, on the same lattice. The perfect cell's atoms moved by up to 0.01 Å, which gained 0.01 eV, and the defect's structures were given the same moves beforehand. The valence-band top is the perfect cell's highest level, moved by r²SCAN's step from its k-point to the true top. The gap of 7.23 eV is HSE06's by our DFT code on r²SCAN's structure, less the 0.01 eV by which relaxing narrowed it at the cell's k-point. These values leave out spin–orbit coupling, which hardly changes the ground state's gap.", "With r²SCAN, VASP also relaxed the states that are stable or nearly so in a larger supercell, of 252 atoms whose images lie 14.5 Å apart, and corrected them likewise. That changed their energies by +0.02 eV at +2, −0.02 eV at +1, +0.04 eV at 0, +0.18 eV at −1, +0.33 eV at −2 and +0.38 eV at −3. HSE06 wasn't run in that cell, and its energies at those charges are given the same changes.", "Its levels in HSE06 aren't settled, since not every run finished soundly.", "Counting from the valence-band top, the study from r²SCAN's energies, in HSE06's gap of 7.24 eV on r²SCAN's structure, has (+2/−2) at 5.40 eV. Not all of that study's levels are settled.", "These further numbers aren't settled. By HSE06's own states, at +2, 0, −1, −2 and −4, (+2/0) lies 1.83 eV below the conduction-band bottom, and (0/−2) lies 1.79 eV below the conduction-band bottom.", "This defect has settled charges or levels only in r²SCAN, so no other functional confirms them.", "Across a series of dopants between the atoms in this crystal, r²SCAN, HSE06 and DD-RSH-CAM agree on the trend of the levels that all three give as values. Among 6 dopants, 15 pairs of those levels have the same charges and lie at least 5% of the gap apart in some functional, and all three put 15 of these pairs in the same order. That leaves out any level that one of them doesn't settle, on which they may agree less. On whether a dopant can turn positive, negative, both or neither anywhere in the gap, they agree for 5 of the 5 whose stable charges all three give."]}, "run_times": {"this_property": ["Our DFT code, r²SCAN single point (12 atoms, 4×4×4 k-mesh): 4 s on 4 vCPUs (AMD EPYC 9R45).", "Our DFT code, HSE06 single point with band energies (12 atoms, 45 k-points, bands at 6 k-points): 41 s on 16 vCPUs (AMD EPYC).", "Our DFT code, r²SCAN single point with band energies (12 atoms, 192 k-points, bands at 4 k-points): 10 s on 4 vCPUs (AMD EPYC).", "Our DFT code, r²SCAN DFPT Γ-point phonons, permittivity and Born charges with their ground state (12 atoms, 4×4×4 k-mesh, further k-points of its own for the field's response): 31 s on 4 vCPUs (AMD EPYC 9R45).", "pydefect, finite-size charge corrections, 40 runs: 1 to 4 s each on 4 vCPUs, summing to 88 s.", "Its runs, timed or not, include those on the perfect crystal, and the semilocal search for the defect's structures."]}}